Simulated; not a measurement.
{"formula": "TbMnO4", "space_group": "I4_1/amd", "property": "magnetic ground state among collinear orders", "method": {"name": "r²SCAN+U (U = 1.7 eV on Mn)", "program": "our DFT code", "known_error": "On oxides and halides with a U in our tests, it told rightly whether a magnet has a net moment or is an antiferromagnet in 158 of 184, missed measured ordered moments by 0.3 μB on average, and gave an order to 10 of 11 that really have none. Its competing phases and elements may have used any of our builds. Put on one zero, their energies agreed within 0.13 meV per atom in nine of ten, but about one magnetic run in fifty ended in another state."}, "notes": ["The moments are spins alone, and a site's is that within a sphere whose radius is about 0.4 of its atom's shortest bond.", "Tb is calculated as trivalent, with its 4f electrons held in the core, so their moment and levels are left out. Its PAW file is pslibrary's, regenerated with an added f projector that was set by agreement with VASP.", "Tb's filled 4f level can really lie above the anions' bands, and narrow the gap greatly.", "In our tests on oxides, the gap in r²SCAN with a U missed measured ones by 0.5 eV on average, and was about as often too wide as too narrow."], "caution": "Some of these results are doubtful; see the notes after them.", "values": {"magnetic_order_without_4f_moments": "antiferromagnetic", "kind_of_order_is_decided_in_this_method": true, "net_moment_without_4f_moments_μB_per_formula_unit": 0.0, "site_moments_without_4f_moments_μB": {"Mn": [1.53, -1.53]}, "list_of_orders": [{"order": "the ground state's order (spins opposed in all of the Mn–Mn pairs at 3.89 Å and none at 7.13 Å)", "energy_meV_per_magnetic_atom": -6.4}, {"order": "spins opposed in 3/4 of the Mn–Mn pairs at 3.89 Å and none at 7.13 Å", "energy_meV_per_magnetic_atom": -5.1}, {"order": "spins opposed in 3/4 of the Mn–Mn pairs at 3.89 Å and half at 7.13 Å", "energy_meV_per_magnetic_atom": -4.9}, {"order": "spins opposed in half of the Mn–Mn pairs at 3.89 Å and none at 7.13 Å", "energy_meV_per_magnetic_atom": -3.7}, {"order": "parallel spins", "energy_meV_per_magnetic_atom": 0}]}, "structure": {"origin_choice": 2, "cell": {"a": 7.129, "c": 6.227}, "sites": [["Tb", "4a", 0, 0.75, 0.125], ["Mn", "4b", 0, 0.25, 0.375], ["O", "16h", 0, 0.0694, 0.1999]], "relaxed_in": "r²SCAN+U (U = 1.7 eV on Mn)", "starting_structure": "a calculated one, made by putting other elements into a structure from the Materials Project or the Crystallography Open Database and relaxing it with the learned potential PET-OMat"}, "ground_state": {"method": "r²SCAN+U", "program": "our DFT code", "energy_above_hull_meV_per_atom": 118}, "notes_on_the_results": {"notes": ["By their coarse meshes of k-points, the list's energies can be several meV off.", "Spins are opposed in all of the Mn–Mn pairs at 3.89 Å. The spins form alternating (110) layers, 2.5 Å apart.", "This is the lowest state found from eight collinear starts. The list's distances and energies, per Mn, are from rougher runs with fewer k-points, on the structure relaxed from parallel spins. With the full k-points, and relaxed only where that promised a gain, this state lies 6.4 meV per Mn below parallel spins. Relaxing this order promised next to no gain, so its structure is the one to which the parallel start relaxed. In rougher runs, whose k-points may differ, another magnetic order lies only 1.3 meV per Mn above the one that is given, and has a gap in r²SCAN+U that is about 0.3 eV narrower. The list leaves out further states, from −3.1 up.", "The electrons with a U may settle in several states, and this is the lowest that a search found in this cell."]}}